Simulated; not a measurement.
{"formula": "Li3VF6", "space_group": "Pna2_1", "property": "orbital make-up of the electronic states", "method": {"name": "r²SCAN+U (U = 1 eV on V), with Löwdin's projections of the states", "program": "our DFT code", "known_error": "In our tests on eleven compounds of Cr to Ni, VASP's U, which acts on other orbitals than our DFT code's, gave the d states 1 to 9 points more of the valence edge, in one made the lowest empty state another band's, and moved the d states' centre up by up to 0.4 eV and the anion's p down by up to 0.6 in the five where those were compared, while another choice of orbitals often changes a share by 10 to 60% of itself."}, "notes": ["Our DFT code projects the states on free atoms' orbitals, made orthogonal by Löwdin's method, and our own script averages over energy, so counts and shares are approximate.", "A shell's centre is the mean energy of the middle 80% of its filled states, over all its element's atoms, and its marks are the means around their 10% and 90% points. Its count includes its share of the bonds, so a formally empty shell has one too.", "What a shell has below the lowest energy that is counted, as in the 2s bands of N, O and F, is left out, so its count can be short.", "Energies are from the valence-band top, and states are counted down to −12 eV. A shell may have gaps between its marks, so its centre is a mean and needn't be a level. Weight in a distant band can pull a mark far out, and the centre too.", "The U lowers the filled states of the shell that it acts on and raises the empty ones, so these figures depend on its size.", "The shares of the highest filled and the lowest empty state are means over any states that are degenerate with them. Those within 0.3 eV can differ, since a flatter band nearby can outweigh that state.", "The rest of the states lies in shells that aren't named, such as most elements' outer s, or in no orbital, as between the atoms. Most metals' empty p shells aren't projected on, so their neighbours' counts and shares take in part of that weight.", "The remaining notes are on the crystal's structure and ground state.", "In our tests on five chlorides and bromides, the gap in r²SCAN with a U was up to 1.5 eV too narrow. We have tested no fluoride, whose gap may be several eV too narrow.", "r²SCAN+U can choose the wrong magnetic order, or give one to a crystal that really has none."], "caution": "The crystal's structure or ground state is in some doubt; see the notes after the results.", "structure": {"cell": {"a": 9.477, "b": 8.46, "c": 5.01}, "sites": [["Li", "4a", 0.1014, 0.0559, 0], ["Li", "4a", 0.1246, 0.6351, 0.4931], ["Li", "4a", 0.1496, 0.4473, 0.9959], ["V", "4a", 0.1288, 0.2593, 0.498], ["F", "4a", 0.0097, 0.4191, 0.6779], ["F", "4a", 0.0202, 0.0918, 0.6519], ["F", "4a", 0.0221, 0.2555, 0.1669], ["F", "4a", 0.2311, 0.4389, 0.3495], ["F", "4a", 0.241, 0.2639, 0.82], ["F", "4a", 0.2505, 0.1072, 0.3135]], "relaxed_in": "r²SCAN+U (U = 1 eV on V)", "starting_structure": "a calculated one from the Materials Cloud three-dimensional crystals database, as copied in the data set Massive Atomic Diversity"}, "values": {"filled_shells": {"V 3d": {"electrons_per_atom": 2.9, "centre_eV": -2.37, "lower_mark_eV": -6.1, "upper_mark_eV": 0.0}, "F 2p": {"electrons_per_atom": 5.7, "centre_eV": -4.72, "lower_mark_eV": -6.0, "upper_mark_eV": -3.7}}, "shares_within_0.3_eV_of_the_valence_band_top_percent": {"V 3d": 81, "F 2p": 18, "the rest": 2}, "shares_within_0.3_eV_of_the_conduction_band_bottom_percent": {"V 3d": 89, "F 2p": 10, "the rest": 1}, "shares_of_the_highest_filled_state_percent": {"V 3d": 78, "F 2p": 21, "the rest": 1}, "shares_of_the_lowest_empty_state_percent": {"V 3d": 89, "F 2p": 9, "the rest": 2}, "other_spins_edge_below_the_valence_band_top_eV": 3.38, "other_spins_edge_above_the_conduction_band_bottom_eV": 1.24, "top_and_bottom_have_opposite_spins": false}, "ground_state": {"method": "r²SCAN+U", "program": "our DFT code", "energy_above_hull_meV_per_atom": 0, "magnetic_order": "ferromagnetic", "kind_of_order_is_decided_in_this_method": false}, "notes_on_the_results": {"notes": ["The remaining notes are on the crystal's structure and ground state.", "The magnetic order is undecided, since the lowest states are too close to rank with confidence.", "The gap depends on the order: in r²SCAN+U and on the same k-points, another state, with opposed spins and no net moment, has a gap that is 0.06 eV wider.", "The electrons with a U may settle in several states, and this is the lowest that a search found in this cell."]}, "run_times": {"this_property": ["Our DFT code, r²SCAN+U single point with density of states (40 atoms, 45 k-points, 462-point k-mesh for the density of states, spin-polarised): 3.2 min on 16 vCPUs (AMD EPYC)."]}}